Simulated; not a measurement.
{"step": "CH3CHC(O)CHCCHCHCH* + O* → CH3CHC(O)CHCCHCHC* + OH*", "face": "Ru(0001)", "about": "Part of a network of reactions for the thermal atomic layer deposition of Ru on itself. The slab was cut from the crystal at rev-vdW-DF2's lattice (a = 2.711, c = 4.276 Å), and is 6.4 Å thick, with its lowest 50% of atoms held. In rev-vdW-DF2's tests of this slab with Cl, CO and an adatom, a finer k-mesh than the energies' moved an energy of adsorption by up to 0.01 eV (0.5%), a wider cell (where the site was the same) by 0.01 eV (0.6%), and more held layers by 0.07 eV (3.3%), where the percentages are of those energies' mean size.", "method": "Plane-wave PAW DFT in our DFT code. rev-vdW-DF2 made the structures and vibrations, from starts that learned potentials proposed, and r²SCAN+rVV10, optB88-vdW and RPBE are single points on those structures. optB88-vdW is close kin to rev-vdW-DF2, so their agreement shows little, and RPBE has no dispersion, so it binds large fragments too weakly. A star marks what is adsorbed. Each fragment is alone in its cell on a clean face, where a film that grows is crowded and rough. Energies are electronic, with no zero-point energy unless they say so. The slab is Ru100, with its lowest 50 atoms held, in a cell of 1.59 nm² by 22.5 Å, with a dipole correction. Its k-mesh is 2×2 shifted for structures and 3×3 shifted for energies, which are extrapolated from a Gaussian smearing of 0.2 eV. Each energy had a search for lower electronic states. rev-vdW-DF2's also tested for a magnet, and the other methods have spin only where it found one. Wavenumbers are with the slab held still, so by the reduced mass the stretch of a bond to one of its atoms is too low, by up to about half where that atom is much the lighter. Reactants and products are each at their lowest found, and apart, from runs that aren't among those timed here. Atoms count as bonded within 1.22 times the sum of their covalent radii plus 0.1 Å, and hollows of different stacking aren't told apart.", "search": "The learned potential PET-MAD began 18 scans and 40 guesses with the bonds half made, and refined the lowest, which it also tried at 24 other places. Another learned potential climbed from 32 copies of the lowest tops. DFT tried 1 of the lowest paths, and a lower one may exist. Moves between sites and conformers are taken to be faster than the step. One calculator jumped between all these structures, which is the likely cause of any warning on its trajectory's energy.", "known_errors": ["Against 15 barriers of small molecules on Ru, Rh, Ir and NiAl, derived from measurements (three are those of functionals that match molecular beams, one of them RPBE), the mean absolute error was 0.41 eV (46% of the mean size) in rev-vdW-DF2, 0.50 (55%) in r²SCAN+rVV10, 0.35 (39%) in optB88-vdW and 0.16 (18%) in RPBE. On average rev-vdW-DF2 put the 7 from the gas 0.56 eV (77%) too low, the 5 splittings on the surface 0.29 eV (31%) too low and the 3 recombinations 0.28 eV (22%) too high. In rev-vdW-DF2, 29 differences between them of over 0.2 eV (0.87 on average) were 58% off, and 86% had the right sign. So rev-vdW-DF2 missed our pass mark (0.2 eV and 25%, with differences under 50% off and 85% right in sign). RPBE met it. Trends between faces are barely tested. No measured case had a halogen, a precursor or a large ligand, or was on Mo or a silicide.", "A random 162 steps were searched again on PET-MAD alone, about three times as hard and from another seed. In rev-vdW-DF2 its top was over 0.1 eV lower (about 14% of a typical barrier) in 24, and that much higher in 11. Only 10 of the lower ones were converged saddles that lead to the products, and those were at most 0.5 eV lower.", "As a test of the program alone, VASP made r²SCAN+rVV10 single points on the same structures for 1099 steps of smaller fragments without spin. Its barriers differed from our DFT code's by a mean 0.004 eV (0.6% of their mean size), and by at most 0.03."], "outcome": "The top is a saddle that was converged on DFT's forces, with a negative curvature along its mode. DFT relaxations from its two sides gave the structures before and after it. Those could stop at 0.05 eV/Å, so either may be a shelf and no true minimum.", "top_above_the_reactants_eV": {"rev-vdW-DF2": 1.45, "r²SCAN+rVV10": 1.57, "optB88-vdW": 1.52, "RPBE": 1.51, "range": "0.12 eV, 8% of their mean size (0.12 eV without RPBE)"}, "reaction_energy_eV": {"rev-vdW-DF2": 0.4, "r²SCAN+rVV10": 0.42, "optB88-vdW": 0.41, "RPBE": 0.41, "range": "0.02 eV, 5% of their mean size (0.02 eV without RPBE)", "signs": "agree"}, "rates": {"about": "By transition-state theory, at kT/h over the highest in free energy of the top and the two sides, with no tunnelling, diffusion or count of equivalent paths. Where two fragments meet, a constant is per site, and is to be multiplied by both coverages. The adsorbate's atoms vibrate harmonically on a rigid slab, with imaginary modes and those under 50 cm⁻¹ raised to that, which understates the entropy of what is loosely bound.", "°C": [200, 300, 400], "forward": {"rev-vdW-DF2_zero_point_change_to_the_top_eV": -0.14, "rev-vdW-DF2_prefactor_over_the_top_at_300_°C_per_s": "1.0e+13", "log10_rate_constant_per_s": {"rev-vdW-DF2": [-1.0, 1.5, 3.3], "r²SCAN+rVV10": [-2.3, 0.4, 2.4], "optB88-vdW": [-1.7, 0.9, 2.8], "RPBE": [-1.6, 1.0, 2.8], "range": [1.3, 1.1, 0.9], "range_without_RPBE": [1.3, 1.1, 0.9]}}, "backward": {"rev-vdW-DF2_zero_point_change_to_the_top_eV": -0.14, "rev-vdW-DF2_prefactor_over_the_top_at_300_°C_per_s": "4.6e+12", "log10_rate_constant_per_s": {"rev-vdW-DF2": [2.9, 4.6, 5.8], "r²SCAN+rVV10": [1.8, 3.7, 5.1], "optB88-vdW": [2.3, 4.1, 5.4], "RPBE": [2.4, 4.2, 5.4], "range": [1.1, 0.9, 0.7], "range_without_RPBE": [1.1, 0.9, 0.7]}}}, "in_rev-vdW-DF2": {"apart": {"CH3CHC(O)CHCCHCHCH*": "C to 3 Ru (×2); C to 1 Ru (×4); O to 1 Ru", "O*": "O to 3 Ru", "CH3CHC(O)CHCCHCHC*": "C to 3 Ru (×2); C to 1 Ru (×5); O to 1 Ru", "OH*": "O to 3 Ru"}, "along_the_path": {"before": {"eV_against_the_top_on_the_structures_mesh": -1.18, "parting_C1–H2_Å": 1.12, "forming_H2–O18_Å": 2.5, "bonded": "C to 3 Ru (×2); C to 1 Ru (×4); O to 1 Ru; O to 3 Ru"}, "top": {"eV_against_the_top_on_the_structures_mesh": 0.0, "parting_C1–H2_Å": 1.49, "forming_H2–O18_Å": 1.31, "bonded": "C to 3 Ru (×2); H to 1 Ru; C to 1 Ru (×4); O to 1 Ru; O to 3 Ru"}, "after": {"eV_against_the_top_on_the_structures_mesh": -0.99, "parting_C1–H2_Å": 4.31, "forming_H2–O18_Å": 0.97, "bonded": "C to 3 Ru (×2); C to 1 Ru (×5); O to 1 Ru; O to 3 Ru"}}, "at_the_top": {"bonds_to_the_slab_Å": {"C1–Ru(s)": [2.04, 2.08, 2.11], "H2–Ru(s)": [1.92], "C3–Ru(s)": [2.27], "C5–Ru(s)": [2.28], "C7–Ru(s)": [2.07, 2.31, 2.42], "C8–Ru(s)": [2.13], "O11–Ru(s)": [2.07], "C12–Ru(s)": [2.19], "O18–Ru(s)": [2.05, 2.15, 2.17]}, "own_bonds_Å": {"C1–C3": 1.44, "C3–C5": 1.47, "C5–C7": 1.45, "C7–C8": 1.45, "C8–C10": 1.48, "C10–O11": 1.32, "C10–C12": 1.45, "C12–C14": 1.51}, "bader_charge_e": -1.98, "bader_charges_e": {"C1": -0.56, "C3": -0.07, "C5": -0.1, "C7": -0.27, "C8": -0.13, "C10": 0.6, "O11": -1.05, "C12": -0.12, "C14": 0.03, "O18": -0.92}, "work_function_eV": {"clean": 5.29, "with_it": 4.74}, "d_band_centre_of_the_bonded_atoms_when_clean_eV": -1.46, "largest_move_of_a_slab_atom_Å": 0.13, "wavenumbers_cm-1": "1618i 88 108 179 201 227 270 279 291 302 325 341 370 376 399 432 443 446 493 527 554 571 632 704 762 777 793 808 845 857 965 973 1007 1043 1052 1109 1132 1152 1242 1269 1292 1331 1339 1348 1368 1397 1429 2714 2907 2983 3005 3016 3031 3052", "structure_Å": "C1 0.00 0.00 1.37; H2 -0.64 1.28 1.79; C3 0.65 -1.02 2.15; H4 1.45 -0.82 2.88; C5 -0.11 -2.27 2.20; H6 0.11 -3.00 2.99; C7 -1.45 -2.12 1.67; C8 -2.63 -2.85 2.08; H9 -2.53 -3.74 2.72; C10 -3.98 -2.25 2.06; O11 -5.02 -3.08 2.08; C12 -4.21 -0.83 2.21; H13 -3.36 -0.28 2.62; C14 -5.55 -0.40 2.76; H15 -5.67 0.69 2.72; H16 -5.68 -0.74 3.80; H17 -6.41 -0.87 2.21; O18 -1.38 2.29 1.45; Ru(s) -1.38 -0.78 0.09; Ru(s) 1.45 -0.77 0.04; Ru(s) 0.13 1.60 0.06; Ru(s) 0.09 -3.12 0.10; Ru(s) -2.64 -3.14 -0.03; Ru(s) -5.36 -3.14 0.04; Ru(s) -4.04 -0.73 0.03; Ru(s) -2.71 1.60 0.05; Ru(s) -1.29 3.94 0.07"}}, "notes": ["Whatever has over nine atoms other than H is in a wider cell than the rest. Each energy is taken against its own cell's clean slab."], "run_times": ["a search for a fragment's poses with the learned potential PET-MAD (117 atoms): 896 s on 16 vCPUs (AMD EPYC).", "a search for a step's saddles with the learned potential PET-MAD (118 atoms): 1,842 s on 16 vCPUs (AMD EPYC).", "rev-vdW-DF2 search for a saddle and its ends in our DFT code, with the learned potential PET-MAD choosing the steps (118 atoms): 1,196 s on 16 vCPUs (AMD EPYC).", "rev-vdW-DF2 relaxation of a slab in our DFT code (100 atoms): 82 s on 16 vCPUs (AMD EPYC).", "rev-vdW-DF2 single point on a slab in our DFT code, with a search for lower electronic states, 3 runs (100 to 118 atoms): 38 to 938 s each on 16 vCPUs (AMD EPYC).", "r²SCAN+rVV10 single point on a slab in our DFT code, with a search for lower electronic states, 2 runs (100 to 118 atoms): 295 to 430 s each on 16 vCPUs (AMD EPYC).", "optB88-vdW single point on a slab in our DFT code, with a search for lower electronic states, 2 runs (100 to 118 atoms): 97 to 161 s each on 16 vCPUs (AMD EPYC).", "RPBE single point on a slab in our DFT code, with a search for lower electronic states, 2 runs (100 to 118 atoms): 71 to 143 s each on 16 vCPUs (AMD EPYC).", "searches for saddles and their ends with a learned potential, and not DFT (118 atoms): 7 s on one shared H100.", "rev-vdW-DF2 force constants of an adsorbate by finite differences in our DFT code, 3 runs (118 atoms): 1,414 to 1,738 s each on 16 vCPUs (AMD EPYC)."]}